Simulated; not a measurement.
{"formula": "Na2InF5", "space_group": "Cmcm", "property": "band gap under pressure", "method": {"name": "r²SCAN, from cells of slightly less and more volume with the shape and atoms relaxed, at 0 K", "program": "dft", "known_error": "In our tests of r²SCAN on nine mostly stiff crystals without moments, the gap's dE/d ln V was on average 1.0 eV from the measured one and its dE/dP 7 meV per GPa, though a soft crystal's error per GPa can be many times that."}, "notes": ["The remaining notes are on the crystal's structure and ground state.", "The gap of a halide in r²SCAN is typically 25 to 35% too narrow, by our tests."], "caution": "Some of these results are doubtful; see the notes after them.", "structure": {"cell": {"a": 4.175, "b": 11.259, "c": 10.963}, "sites": [["Na", "8f", 0, 0.1404, 0.0621], ["In", "4c", 0, 0.8248, 0.25], ["F", "4c", 0, 0.284, 0.25], ["F", "8f", 0, 0.0466, 0.62], ["F", "8f", 0, 0.2903, 0.6009]], "relaxed_in": "r²SCAN", "starting_structure": "a calculated one from the Open Quantum Materials Database"}, "values": {"gap_slope_with_pressure_meV_per_GPa": 18.0, "gap_slope_with_log_volume_eV": -0.71, "least_direct_gap_slope_with_log_volume_eV": -0.8, "hydrostatic_bulk_modulus_GPa": 39.3}, "ground_state": {"method": "r²SCAN", "program": "dft", "energy_above_hull_meV_per_atom": 27, "band_gap_eV": 5.63, "magnetic_order": "none"}, "notes_on_the_results": {"notes": ["With 2% less and more volume (steps of 0.02 in ln V), and the shape and atoms relaxed, the pressure changes by +0.82 and −0.75 GPa, which is a bulk modulus of 39.3 GPa. Each 1% of volume changes a by 0.15%, b by 0.49% and c by 0.36%.", "The r²SCAN gap changes by +13 meV when squeezed and by −15 meV when stretched, so dE/d ln V is −0.71 eV and dE/dP is 18.0 meV per GPa.", "The least direct gap changes by +15 meV when squeezed and by −17 meV when stretched, so its dE/d ln V is −0.80 eV and its dE/dP is 20.5 meV per GPa.", "A slope of under 1 eV in the volume is within the method's error, so even its sign is unsure."]}, "run_times": {"this_property": ["r²SCAN relaxation in a fixed cell, 6 runs (16 atoms, 180 k-points): from 5 s (1 step) to 21 s (4 steps) on 16 vCPUs, summing to 58 s.", "r²SCAN single point with band energies, 3 runs (16 atoms, bands at 32 k-points): from 8 s (48 k-points) to 9 s (40 k-points) on 4 vCPUs (AMD EPYC), summing to 26 s.", "Together these used 17 vCPU-minutes."]}}